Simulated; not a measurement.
{"formula": "Ag3TaS4", "space_group": "P-43m", "property": "quasiparticle band gap", "method": {"name": "G₀W₀ from r²SCAN with the DFT code's correction for the incomplete basis, without phonons or spin–orbit coupling, but for the values that name the coupling", "program": "The DFT code, with the basis correction from", "known_error": "In our tests on 29 compounds of Ag, G₀W₀ from r²SCAN with the basis correction and the self-energy's diagonal alone missed 16 measured band gaps by 0.2 eV on average (by 7% in the median) and by 0.4 at worst, and was too wide in 4 and too narrow in 12. It lay from 0.27 eV below to 0.70 eV above the 13 measured optical gaps, which excitons can lower, and differed from them by 9% in the median. Spin–orbit coupling was included in those tests."}, "notes": ["For the gap with spin–orbit coupling, each band edge is moved as the coupling moves it in r²SCAN.", "Excitons absorb light below this gap: by some tens of meV in a covalent semiconductor, by up to several tenths of an eV in an oxide, and by 1 to 4 eV where molecular ions or separate groups, such as NO₂⁻ or VO₄³⁻, hold them."], "structure": {"cell": {"a": 6.015}, "sites": [["Ag", "3c", 0, 0.5, 0.5], ["Ta", "1b", 0.5, 0.5, 0.5], ["S", "4e", 0.2762, 0.2762, 0.2762]], "relaxed_in": "r²SCAN+rVV10", "starting_structure": "a calculated one, made by putting other elements into a structure from the Materials Project or the Crystallography Open Database and relaxing it with the learned potential PET-OMat"}, "values": {"band_gap_eV": 3.14, "gap_type": "indirect", "valence_top_at": "R", "conduction_bottom_at": "Γ", "least_direct_gap_eV": 3.85, "least_direct_gap_at": "R", "numerical_error_eV": 0.25, "quasiparticle_weight_at_valence_top": 0.76, "quasiparticle_weight_at_conduction_bottom": 0.81, "gap_between_the_same_states_in_r²SCAN_eV": 2.09, "gap_between_the_same_states_with_bare_exchange_eV": 9.0, "band_gap_with_spin_orbit_eV": 3.09, "least_direct_gap_with_spin_orbit_eV": 3.78}, "ground_state": {"method": "r²SCAN+rVV10", "program": "dft", "energy_above_hull_meV_per_atom": 34, "band_gap_eV": 2.01, "band_gap_with_spin_orbit_eV": 1.96, "magnetic_order": "none"}, "notes_on_the_results": {"notes": ["G₀W₀ starts from r²SCAN without rVV10, whose gap on this structure is 2.09 eV.", "On 32 k-points, with the screening and the empty bands cut off at 100 eV, G₀W₀'s gap is an unconverged 2.68 eV between the final edge states. Extrapolating the mesh, from 16 and 32 points, changes that by 0.00 eV. The DFT code's own correction for the incomplete basis, taken from two further runs on that finer mesh, one without it and one with it and with the program's own choice of bands and screening cutoff, changes it by +0.47 eV. The numerical error is about ±0.25 eV, mostly from the basis. The basis's share of that error isn't measured for this crystal, but is taken as 40% of the correction, and at least 0.25 eV.", "The compact d levels of Ag converge very slowly with the basis in GW, so where they form a band edge, the gap rests on the DFT code's correction for that basis, and may be off by a few tenths of an eV.", "As is usual, this G₀W₀ takes only the self-energy's diagonal, and linearises the quasiparticle equation. The weights Z are from the runs without the basis correction.", "The DFT code gives the quasiparticle levels and their correction for the basis, and our own scripts extrapolate them in k-points and interpolate them onto a denser mesh of k-points."]}, "run_times": {"this_property": ["G₀W₀@r²SCAN quasiparticle energies with their ground state, 2 runs (8 atoms, 541 bands, 100 eV screening cutoff): 28 s (16 k-points) and 31 s (32 k-points) on 4 vCPUs (Intel Xeon).", "G₀W₀@r²SCAN quasiparticle energies without the basis correction, with their ground state (8 atoms, 32 k-points, 541 bands, 100 eV screening cutoff): 53 s on 4 vCPUs (Intel Xeon).", "G₀W₀@r²SCAN quasiparticle energies with the basis correction, with their ground state (8 atoms, 32 k-points, 336 bands, 101 eV screening cutoff): 41 s on 4 vCPUs (Intel Xeon).", "r²SCAN single point, 2 runs (8 atoms): 7 s (54 k-points) and 8 s (256 k-points) on 4 vCPUs (AMD EPYC).", "r²SCAN single point with band energies, 3 runs (8 atoms, 54 k-points): from 7 s (bands at 6 k-points) to 11 s (bands at 4 k-points) on 4 vCPUs, summing to 26 s.", "r²SCAN+SOC single point with band energies (8 atoms, 54 k-points, with a search for the band edges over many further k-points): 10 s on 16 vCPUs (Intel Xeon).", "r²SCAN single point with band energies (8 atoms, 54 k-points, bands at 1 k-point): 9 s on 4 vCPUs (Intel Xeon).", "r²SCAN+rVV10 single point with band energies (8 atoms, 54 k-points, bands at 1 k-point): 5 s on 4 vCPUs (Intel Xeon).", "Together these used 17 vCPU-minutes."]}}